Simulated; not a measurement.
{"formula": "Rb2SmHoSe4", "space_group": "P2/m", "property": "relaxed structure and formation energy", "method": {"name": "r²SCAN+rVV10", "program": "our DFT code"}, "notes": ["A learned potential took the relaxation's first steps, and DFT finished it. No distortion of lower symmetry was looked for, except any that an order of spins or orbitals brings, so the crystal may be unstable against one.", "The hull is built from a list of measured and predicted phases of these elements, in the same method. Most of those were relaxed by a learned potential and then loosely by DFT, which in a few left the potential's cell as it was.", "A label such as Rb1 counts that element's sites, in the structure's order.", "The formation energy is relative to bcc Rb, rhombohedral Sm, hcp Ho (taken without spin, though weak 5d moments would lower that metal by about 20 meV per atom in r²SCAN with 4f frozen) and trigonal Se.", "Our list of phases has no other structure of this formula, so none was compared.", "Sm and Ho are calculated as trivalent, with their 4f electrons held in the core, so those moments and levels are left out. Their PAW files are pslibrary's, regenerated with an added f projector that was set by agreement with VASP.", "Holding 4f in the core leaves false steps in formation energy from one lanthanide to the next. The energy above the hull mostly cancels these steps. A frozen 4f shell overstates the lanthanides' contraction. In our r²SCAN tests against measured cells, insulators' volumes were typically 2% too large with Pr or Nd and 1 to 2% too small with Dy to Tm, against 0.5% too large with Y, La or Lu. Sm's empty 4f level may really lie below the conduction band, and narrow the gap.", "The gap in r²SCAN+rVV10 is usually too narrow, unless a real 4f level lies inside it."], "values": {"formation_energy_eV_per_atom": -2.034, "energy_above_hull_meV_per_atom": 3, "band_gap_eV": 2.19, "gap_is_direct": true, "least_direct_gap_eV": 2.19, "density_g_per_cm3": 5.46, "volume_Å3_per_atom": 30.51, "magnetic_order_without_4f_moments": "none", "dimensions_of_bonding": 3, "is_polar": false, "nearest_neighbours_Å": {"Ho–Se": 2.87, "Sm–Se": 2.92, "Rb–Se": 3.39}, "neighbours": {"Rb1": "6 Se at 3.43 Å [RbSe₆ octahedron, angles 76 to 104°]", "Rb2": "6 Se at 3.39 Å [RbSe₆ octahedron, angles 76 to 104°]", "Sm": "6 Se (4 at 2.92 and 2 at 2.93 Å) [SmSe₆ octahedron, angles 86 to 94°]", "Ho": "6 Se (2 at 2.87 and 4 at 2.88 Å) [HoSe₆ octahedron, angles 86 to 94°]", "Se1": "1 Ho at 2.87 Å, 2 Sm at 2.92 Å and 3 Rb (2 at 3.39 and 1 at 3.43 Å)", "Se2": "2 Ho at 2.88 Å, 1 Sm at 2.93 Å and 3 Rb (1 at 3.39 and 2 at 3.43 Å)"}, "lowest_mixture_of_other_formulas": [{"formula": "RbHoSe2", "space_group": "R-3m", "share_of_atoms": 0.5, "formation_energy_eV_per_atom": -2.038, "structure_is_from": "the Materials Project"}, {"formula": "RbSmSe2", "space_group": "R-3m", "share_of_atoms": 0.5, "formation_energy_eV_per_atom": -2.035, "structure_is_from": "the Materials Project"}], "energy_above_that_mixture_meV_per_atom": 3}, "structure": {"cell": {"a": 7.316, "b": 4.223, "c": 8.267, "beta": 107.14}, "sites": [["Rb", "1a", 0, 0, 0], ["Rb", "1e", 0.5, 0.5, 0], ["Sm", "1f", 0, 0.5, 0.5], ["Ho", "1g", 0.5, 0, 0.5], ["Se", "2m", 0.2391, 0, 0.7], ["Se", "2n", 0.273, 0.5, 0.3025]], "relaxed_in": "r²SCAN+rVV10", "before_relaxation": {"source": "a calculated one from the Alexandria database", "space_group": "P2/m", "cell": {"a": 7.406, "b": 4.276, "c": 8.375, "beta": 107.13}, "sites": [["Rb", "1a", 0, 0, 0], ["Rb", "1e", 0.5, 0.5, 0], ["Sm", "1f", 0, 0.5, 0.5], ["Ho", "1g", 0.5, 0, 0.5], ["Se", "2m", 0.2381, 0, 0.698], ["Se", "2n", 0.2735, 0.5, 0.3043]]}}, "notes_on_the_results": {"notes": ["Through its 6 Se, Sm shares edges with 2 Sm and 4 Ho. Through its 6 Se, Ho shares edges with 4 Sm and 2 Ho. That count leaves out Rb.", "No moments survive from a start with parallel spins.", "The band gap is direct, at Γ. The conduction bands are as low at the zone-boundary point k = (0.5, 0.5, −0.5), to within 0.01 eV. Here k is in the reciprocal axes of the conventional cell."], "on_the_method": {"known_error": "On compounds with a large volume per atom in our tests, it missed measured formation enthalpies by 0.06 eV per atom and volumes by 1.7% on average. Its competing phases and elements may have used any of our builds. Put on one zero, their energies agreed within 0.13 meV per atom in nine of ten, but about one magnetic run in fifty ended in another state."}}, "run_times": {"relaxation_and_ground_state": ["The learned potential PET-OMat, first guess at the structure, which DFT may not use (8 atoms): 8 s on 4 vCPUs (AMD EPYC).", "Our DFT code, r²SCAN+rVV10 single point, 2 runs (8 atoms): 28 s (36 k-points, spin-polarised) and 29 s (168 k-points) on 4 vCPUs (Intel Xeon).", "Our DFT code, r²SCAN+rVV10 relaxation (8 atoms, 36 k-points, 5 steps): 21 s on 4 vCPUs (Intel Xeon).", "Our DFT code, r²SCAN+rVV10 single point with band energies (8 atoms, 36 k-points, bands at 100 k-points): 10 s on 16 vCPUs (Intel Xeon).", "Our DFT code, r²SCAN+rVV10 single point with band energies (8 atoms, 36 k-points, bands at 20 k-points): 15 s on 4 vCPUs (Intel Xeon).", "Together these used 9.4 vCPU-minutes."]}}